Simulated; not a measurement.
{"series": "on α-cristobalite SiO₂(101) with 4.9 single silanols per nm²: first MgCp₂ binds at O–H and loses Cp as CpH; then H₂O replaces the grafted group's Cp with OH, releasing CpH; and in this step MMe₃ binds at the grafted group's O–H and loses Me as CH₄", "what_changes": "the central atom M", "about": "These values are gathered from the members' own records, and the series may have further members that aren't given here. A pair of members is compared in the methods that have both. The methods disagree on it if two put it in opposite orders, each by more than any stated margin, and it's otherwise too close to tell if one is within that margin. Signs are counted likewise. A percentage is null where the mean size is within the margin. Agreement between methods doesn't show that they're right.", "quantities": [{"quantity": "the barrier from the lowest earlier minimum on the surface to the saddle, in eV", "methods_and_checks": ["Plane-wave PAW DFT on slabs in VASP 6.6.1, with no zero-point terms. A learned potential proposed the structures, r²SCAN+rVV10 converged them, and any other method is a single point on those. This sort of step missed our check against measurements. Against 4 measured apparent activation energies, of silanes with silica's OH and of water with Al–CH₃, with zero-point terms added, r²SCAN+rVV10 was off by 0.27 eV on average (31% of their mean size), and too low in 2. On the same structures the error was 0.26 eV (30%) in HSE06-D3(BJ), 0.28 eV (33%) in rev-vdW-DF2, 0.48 eV (56%) in RPBE. Of 5 differences over 0.3 eV between those cases, r²SCAN+rVV10 had the right sign in 3, and was off by 0.45 eV (55%) on average. One reference was measured in supercritical CO₂, and one is our slope through two measured rates. No barrier of a metal precursor, or on a nitride, was checked. As a rough test of energies, one molecule's ligand exchanges in r²SCAN+rVV10 released this share of a whole cycle's measured heat, which includes the film's condensation: 72% for Al₂O₃. These checks, and any counts of repeated searches, are from calculations in our DFT code, another code. On our DFT code's structures for 81 cases, VASP's barriers and energies differed from that code's by a mean 0.016 eV in r²SCAN+rVV10 (1.4% of their mean size), by 0.009 eV or less in HSE06-D3(BJ) and RPBE (under 1%), and by 0.031 eV in rev-vdW-DF2 (3%). In the 38 quickest of 64 cases that were repeated whole, r²SCAN+rVV10's values differed by a median 0.013 eV (1%). But three of those searches ended with another path or site, and had values up to fourfold, or 1.5 eV, apart. RPBE has no dispersion term, so can put a state that dispersion binds, as it does a large adsorbed molecule, far too high. The methods' agreement is therefore also counted without it."], "agreement": {"margin": 0.03, "all methods but RPBE": {"on_each_pair's_order": {"agree": 3, "disagree": 0}}, "all methods": {"on_each_pair's_order": {"agree": 3, "disagree": 0}}, "HSE06-D3(BJ) against r²SCAN+rVV10": {"on_each_pair's_order": {"agree": 3, "disagree": 0}, "mean_difference": 0.0733, "mean_absolute_difference_as_percent_of_the_mean_size": 8.0}, "rev-vdW-DF2 against r²SCAN+rVV10": {"on_each_pair's_order": {"agree": 3, "disagree": 0}, "mean_difference": -0.0667, "mean_absolute_difference_as_percent_of_the_mean_size": 7.3}, "RPBE against r²SCAN+rVV10": {"on_each_pair's_order": {"agree": 3, "disagree": 0}, "mean_difference": 0.0, "mean_absolute_difference_as_percent_of_the_mean_size": 2.9}}}, {"quantity": "the largest rise on the whole way from the reactants to the products, any desorption included, in eV", "methods_and_checks": ["Plane-wave PAW DFT on slabs in VASP 6.6.1, with no zero-point terms. A learned potential proposed the structures, r²SCAN+rVV10 converged them, and any other method is a single point on those. This sort of step missed our check against measurements. Against 4 measured apparent activation energies, of silanes with silica's OH and of water with Al–CH₃, with zero-point terms added, r²SCAN+rVV10 was off by 0.27 eV on average (31% of their mean size), and too low in 2. On the same structures the error was 0.26 eV (30%) in HSE06-D3(BJ), 0.28 eV (33%) in rev-vdW-DF2, 0.48 eV (56%) in RPBE. Of 5 differences over 0.3 eV between those cases, r²SCAN+rVV10 had the right sign in 3, and was off by 0.45 eV (55%) on average. One reference was measured in supercritical CO₂, and one is our slope through two measured rates. No barrier of a metal precursor, or on a nitride, was checked. As a rough test of energies, one molecule's ligand exchanges in r²SCAN+rVV10 released this share of a whole cycle's measured heat, which includes the film's condensation: 72% for Al₂O₃. These checks, and any counts of repeated searches, are from calculations in our DFT code, another code. On our DFT code's structures for 81 cases, VASP's barriers and energies differed from that code's by a mean 0.016 eV in r²SCAN+rVV10 (1.4% of their mean size), by 0.009 eV or less in HSE06-D3(BJ) and RPBE (under 1%), and by 0.031 eV in rev-vdW-DF2 (3%). In the 38 quickest of 64 cases that were repeated whole, r²SCAN+rVV10's values differed by a median 0.013 eV (1%). But three of those searches ended with another path or site, and had values up to fourfold, or 1.5 eV, apart. RPBE has no dispersion term, so can put a state that dispersion binds, as it does a large adsorbed molecule, far too high. The methods' agreement is therefore also counted without it."], "agreement": {"margin": 0.03, "all methods but RPBE": {"on_each_pair's_order": {"agree": 3, "disagree": 0}}, "all methods": {"on_each_pair's_order": {"agree": 3, "disagree": 0}}, "HSE06-D3(BJ) against r²SCAN+rVV10": {"on_each_pair's_order": {"agree": 3, "disagree": 0}, "mean_difference": 0.0733, "mean_absolute_difference_as_percent_of_the_mean_size": 8.0}, "rev-vdW-DF2 against r²SCAN+rVV10": {"on_each_pair's_order": {"agree": 3, "disagree": 0}, "mean_difference": -0.0667, "mean_absolute_difference_as_percent_of_the_mean_size": 7.3}, "RPBE against r²SCAN+rVV10": {"on_each_pair's_order": {"agree": 3, "disagree": 0}, "mean_difference": 0.0, "mean_absolute_difference_as_percent_of_the_mean_size": 2.9}}}, {"quantity": "the saddle's energy from the gas, in eV"}, {"quantity": "the adsorption energy, in eV"}, {"quantity": "the reaction energy, in eV"}]}